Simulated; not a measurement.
{"formula": "VWMoRu", "space_group": "F-43m", "property": "Mössbauer parameters", "of": {"nucleus": "99Ru"}, "method": {"name": "r²SCAN", "program": "dft", "known_error": "In our tests its isomer shifts missed 11 measured ones by 0.06 mm/s on average, of a range of 1.9."}, "notes": ["The parameters are for atoms at rest. Velocities are for the γ ray of 89.4 keV.", "The hyperfine field rests on the calculated magnetic order, leaves out its orbital and dipolar parts, which can be as large, and isn't given as a value. In our tests on two oxides, with parallel spins, it was 0.9 and 2.9 times the measured one.", "The isomer shift is against Ru metal, from the density at the nucleus by a straight line that is fitted to the measured shifts of 11 sites. Four of those are complex ions, which we calculated in salts of our own choice.", "The values leave out spin–orbit coupling."], "caution": "The crystal's structure or ground state is in some doubt; see the notes after the results.", "values": {"sites": {"Ru": {"isomer_shift_mm_per_s": 0.08, "quadrupole_coupling_mm_per_s": 0, "contact_hyperfine_field_T": null}}}, "structure": {"cell": {"a": 6.161}, "sites": [["V", "4a", 0, 0, 0], ["W", "4b", 0.5, 0.5, 0.5], ["Mo", "4c", 0.25, 0.25, 0.25], ["Ru", "4d", 0.75, 0.75, 0.75]], "relaxed_in": "r²SCAN", "starting_structure": "a calculated one from the Alexandria database"}, "ground_state": {"method": "r²SCAN", "program": "dft", "energy_above_hull_meV_per_atom": 90, "magnetic_order": "ferromagnetic"}, "notes_on_the_results": {"notes": ["At Ru the calculation gives a contact hyperfine field of −5.0 T, counted as positive along the crystal's net spin moment.", "By Löwdin's projections, Ru's d orbitals hold 7.23 electrons. These counts move charge from anions to cations, so they compare only between sites with like neighbours, and to about 0.03 electron.", "The remaining notes are on the crystal's structure and ground state.", "DFT often gives a metal weak moments that the real one lacks, so this one's may not be real."]}, "run_times": {"this_property": ["r²SCAN single point with electric field gradients (4 atoms, 26×26×26 k-mesh, spin-polarised): 88 s on 16 vCPUs (Intel Xeon).", "r²SCAN single point with electric field gradients (4 atoms, 19×19×19 k-mesh, spin-polarised): 3.1 min on 4 vCPUs (Intel Xeon).", "r²SCAN single point (4 atoms, 15×15×15 k-mesh, spin-polarised): 36 s on 4 vCPUs (AMD EPYC).", "Together these used 38 vCPU-minutes."]}}